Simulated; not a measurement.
{"formula": "Pd2PtGa8", "space_group": "C2/m", "property": "electric field gradients and quadrupole couplings", "method": {"name": "r²SCAN", "program": "our DFT code", "known_error": "These runs use's own PAW data, which differ from the ground state's."}, "notes": ["The gradients are for atoms at rest. Vzz is the tensor's principal value of largest size. A coupling is the size of eQVzz/h, for the isotope's tabulated quadrupole moment Q (Stone, IAEA, INDC(NDS)-0833, 2021). A site's number counts its element's sites in the structure's order.", "Spin–orbit coupling is left out, which can move the gradients at and beside Pt. In our tests it moved some heavy elements' by next to nothing, and Bi's in Bi₂Se₃ by over half.", "We haven't compared a gradient at Pt with measurement, so the known error doesn't cover it."], "caution": "Some of these results are doubtful; see the notes after them.", "structure": {"cell": {"a": 17.327, "b": 4.069, "c": 5.301, "beta": 104.46}, "sites": [["Pd", "4i", 0.312, 0, 0.3666], ["Pt", "2a", 0, 0, 0], ["Ga", "4i", 0.1144, 0, 0.7883], ["Ga", "4i", 0.1416, 0, 0.3165], ["Ga", "4i", 0.2856, 0, 0.8604], ["Ga", "4i", 0.4727, 0, 0.6943]], "relaxed_in": "r²SCAN", "starting_structure": "a calculated one from the Alexandria database"}, "values": {"sites": {"Pd": {"Vzz_1e21_V_per_m2": -2.09, "asymmetry": 0.81, "isotope": "105Pd", "quadrupole_coupling_size_MHz": 33.4, "highest_NQR_line_MHz": 9.1}, "Pt": {"Vzz_1e21_V_per_m2": 4.45, "asymmetry": 0.02, "Vzz_axis": "at 45° to its shortest bond (to Ga)"}, "Ga1": {"Vzz_1e21_V_per_m2": -10.1, "asymmetry": 0.56, "isotope": "69Ga", "quadrupole_coupling_size_MHz": 41.8, "highest_NQR_line_MHz": 22.0}, "Ga2": {"Vzz_1e21_V_per_m2": 2.11, "asymmetry": 0.5, "isotope": "69Ga", "quadrupole_coupling_size_MHz": 8.72, "highest_NQR_line_MHz": 4.54}, "Ga3": {"Vzz_1e21_V_per_m2": 6.2, "asymmetry": 0.27, "isotope": "69Ga", "quadrupole_coupling_size_MHz": 25.6, "highest_NQR_line_MHz": 13.0}, "Ga4": {"Vzz_1e21_V_per_m2": 9.09, "asymmetry": 0.44, "isotope": "69Ga", "quadrupole_coupling_size_MHz": 37.6, "highest_NQR_line_MHz": 19.4}}}, "ground_state": {"method": "r²SCAN", "program": "our DFT code", "energy_above_hull_meV_per_atom": 63, "magnetic_order": "none"}, "notes_on_the_results": {"notes": ["At Pt, a coarser mesh of k-points changes the gradient by 8%.", "By Löwdin's projections in our DFT code, Pt's d orbitals hold 8.96 electrons, and dxy + dx²−y² − (dxz + dyz)/2 − dz² is +0.05, with z along the axis of Vzz. These counts move charge from anions to cations, so they compare only between sites with like neighbours, and to about 0.03 electron. A positive imbalance makes Vzz more positive, but uneven p orbitals, which aren't counted, often outweigh it.", "The gradient at Pd and Pt is what is left of large parts that cancel. In our repeats of gradients over 0.3 × 10²¹ V/m² that passed our other checks, our DFT code's and VASP's sizes differed by over a quarter at 3 of 36 sites of Pd.", "At Pd, Ga1, Ga2, Ga3 and Ga4, a coarser mesh of k-points may change the gradient by up to a quarter, or by 0.04 × 10²¹ V/m² where it is small.", "Where the asymmetry is near 1, Vzz's sign and axis say little."]}, "run_times": {"this_property": ["Our DFT code, r²SCAN single point with electric field gradients (11 atoms, 1,080 k-points): 69 s on 4 vCPUs (Intel Xeon).", "Our DFT code, r²SCAN single point with electric field gradients on a coarser k-mesh as a check (11 atoms, 480 k-points): 33 s on 4 vCPUs (Intel Xeon).", "Our DFT code, r²SCAN single point (11 atoms, 480 k-points): 14 s on 16 vCPUs (AMD EPYC).", "Together these used 11 vCPU-minutes."]}}